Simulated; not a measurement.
{"what": "the O 1s XPS line, atom by atom", "series": ["the O 1s line in this stack, by the atom's bonds and depth, with typical atoms of the commonest and the most unlike bondings"], "stack": "Al₂O₃ on As-terminated In₀.₅Ga₀.₅As(001)", "model": "The clean cell has 247 atoms and is 11.8 × 11.7 Å in the plane. It repeats 20 Å of In₀.₅Ga₀.₅As and 12 Å of amorphous Al₂O₃, with no vacuum. The cell is a periodic stack of 20 Å of In₀.₅Ga₀.₅As(001), at its own r²SCAN lattice in the plane, and 12 Å of amorphous Al₂O₃, of about 3.2 g/cm³. The alloy is ordered, with In and Ga in alternate planes that are normal to the interface. The channel's two faces have 13 As–Al and 4 As–H bonds, and 4 As–As between their own atoms. The film has just enough oxygen to close every shell. The learned potentials NEP89 and PET-MAD melted the film and cooled it over about 110 ps, with restraints that kept the faces' chosen bonds, the layers and a small dipole, and kept it from crystallising. It was chosen from several such quenches for a clean gap and a weak field in the channel, in r²SCAN. r²SCAN made and undid 12 defects in it, to let it settle, and relaxed its atoms and its period. A real interface has many local structures, and this is only one model. Its faces' As was allowed to bond to the film's metal but not to O, which sets a large dipole. Seven As atoms there are threefold. In HSE06 the film's bands, and probably its defects' levels with them, lie 1.7 eV lower against the channel than on a cation-terminated (001) face, and the barrier for electrons is 1.1 eV in place of 2.8. Measured barriers are nearer the latter.", "method": "XPS binding energies by ΔSCF in VASP 6.6.1, with plane waves to 420 eV and PAW potentials, in the screened hybrid HSE06, the meta-GGA r²SCAN and the GGA PBEsol, each self-consistent. A binding energy is the total energy with one core electron taken from one atom, less the ground state's, with the atoms held. The valence electrons relax about the hole. The hole is spherical and has no spin, and the other core electrons are frozen, so there are no multiplets, spin–orbit splittings, satellites or widths. The structures were relaxed beforehand in our DFT code's HSE06. The runs have the one k-point (¼, ¼, ¼). The electron leaves the cell, and the hole's periodic images are removed by this study's own solution of Komsa and Pasquarello's model, with the layers' calculated optical permittivities. That leaves a lone hole at its nearest interface, with the thick layer on each side going on for ever, and with any layer of under 8.5 Å between them as it is. No layer has free carriers. The PAW files are Al_GW, As_GW, Ga_d, H, In_d and O. VASP's warning from BRMIX comes once, as a charged cell's run starts from neutral atoms' densities, and is harmless there. Where mixing didn't settle, a run went on by direct minimisation, and any error from FEXCP is that first try's.", "known_errors": "Against measurements, this study's HSE06 values (r²SCAN's at metals) were off on average by 0.32 eV (28.4%) in 55 shifts of atoms at interfaces or defects (with the right sign in 50 of the 51 of 0.3 eV or more), 0.33 eV (12.1%) in 16 shifts between layers (with the right sign in 16 of the 16 of 0.3 eV or more) and 0.42 eV (42% of a typical shift of 1 eV) in 38 lines counted from another element's or from a metal's Fermi level. Our marks are 25% with nine right signs in ten for each of the first two groups, and 0.5 eV for the third. By those, the first misses. Without GeO₂'s values, whose miss led us to change Ge's PAW file, the first group was 0.29 eV (26.6%) off, and the first misses. 49 more measured values have no calculated one. A measured peak's assignment to a bonding is itself often inferred, and some were measured on another shell, as Ga's and Ge's 3d. Of the shifts in the first two groups, O's 12 were 0.50 eV (32.1%) off. As a test of the frozen core, HSE06's shifts between gas molecules were set against all-electron ΔSCF in PySCF: O 1s was, on average over 15 shifts, 0.02 eV (1%) off. In r²SCAN, a cell of twice the area moved six shifts in three clean stacks by up to 0.04 eV (4% of a shift of 1 eV), and a 4 × 4 mesh of k-points by up to 0.01. A shift between two layers includes this model's interface dipole. Its error can only be judged from the band offsets, which have the functional's own error too. In our DFT code's HSE06 its barrier for holes from In₀.₅Ga₀.₅As into amorphous Al₂O₃, as a mean over its interfaces, is 1.17 eV (44%) over one laboratory's measurement.", "conventions": "A shift is positive where the binding energy is higher, and counts from a layer's mean line in the clean stack: O 1s from that of the amorphous Al₂O₃. A mean line is that of the layer's regular inner atoms, with their mean initial state and the mean screening of up to three of them. A shift's initial-state part is that of the core's Kohn–Sham level in the ground state, and its final-state part is the rest, which comes from how the hole is screened. Each binding energy is calculated as a difference from the same line in a gas, and put on an absolute scale by the measured O 1s at 539.9 eV in H₂O (as given in Huang, J. Chem. Theory Comput., 20, 7990, 2024). A shift uses no measured value. The valence edge of In₀.₅Ga₀.₅As is its bulk's, at the layer's middle in the clean stack, in each functional's own bands, and a crystal's includes spin–orbit coupling. Its distance from this cell's last filled level is our DFT code's, with r²SCAN's for PBEsol. A measurement from the Fermi level is higher by that level's height over the edge. An IAO charge is an atom's charge in our DFT code's intrinsic atomic orbitals, in HSE06, without the hole. Atoms keep their numbers in the clean stack. A depth counts from the plane that divides two layers, which an interface's own atoms can lie on either side of. Interface 1 is the upper As-terminated (001) face of In₀.₅Ga₀.₅As under Al₂O₃. Interface 2 is the lower As-terminated (001) face of In₀.₅Ga₀.₅As under Al₂O₃.", "mean_lines": [{"line": "O 1s", "layer": "amorphous Al₂O₃", "inner_atoms": 44, "of_which_a_hole_counts_in_the_mean": 3, "shift_eV": "the zero", "O 1s binding energy from the valence edge of In₀.₅Ga₀.₅As, eV": {"HSE06": 532.14, "r²SCAN": 532.39, "PBEsol": 532.46}, "standard_deviation_of_their_initial_state_shifts_in_PBEsol_eV": 0.48, "slope_of_the_layer's_initial_state_shifts_along_z_in_PBEsol_eV_per_nm": -0.28, "part of the line that is screening by the other layers, in the continuum model, eV": -0.17}], "atoms_with_a_hole": [{"atom": "O214", "place": "1.8 Å into the amorphous Al₂O₃ from interface 1", "bonds_angstrom": {"Al179": 1.836, "Al135": 1.912, "Al113": 1.954, "Al184": 2.187}, "iao_charge": -0.86, "O 1s shift, eV": {"HSE06": 0.28, "r²SCAN": 0.29, "PBEsol": 0.26}, "parts_of_PBEsol's_shift_eV": {"initial_state": 0.97, "final_state": -0.71}}, {"atom": "O168", "place": "4.1 Å into the amorphous Al₂O₃ from interface 1", "bonds_angstrom": {"Al192": 1.788, "Al210": 1.8, "Al157": 1.853}, "bond_angles_degrees": [93, 125, 128], "iao_charge": -0.91, "O 1s shift, eV": {"HSE06": 0.21, "r²SCAN": 0.19, "PBEsol": 0.18}, "parts_of_PBEsol's_shift_eV": {"initial_state": 0.14, "final_state": 0.04}}, {"atom": "O212", "place": "4.9 Å into the amorphous Al₂O₃ from interface 1", "bonds_angstrom": {"Al123": 1.762, "Al109": 1.861, "Al199": 1.879}, "bond_angles_degrees": [99, 106, 151], "iao_charge": -0.91, "O 1s shift, eV": {"HSE06": -0.61, "r²SCAN": -0.61, "PBEsol": -0.57}, "parts_of_PBEsol's_shift_eV": {"initial_state": -0.54, "final_state": -0.03}}, {"atom": "O221", "place": "5.8 Å into the amorphous Al₂O₃ from interface 1", "bonds_angstrom": {"Al129": 1.814, "Al184": 1.946, "Al109": 1.964, "Al194": 2.007}, "iao_charge": -0.86, "O 1s shift, eV": {"HSE06": 0.62, "r²SCAN": 0.62, "PBEsol": 0.6}, "parts_of_PBEsol's_shift_eV": {"initial_state": 0.61, "final_state": -0.01}}, {"atom": "O134", "place": "5.6 Å into the amorphous Al₂O₃ from interface 2", "bonds_angstrom": {"Al165": 1.846, "Al150": 1.856, "Al199": 1.92, "Al161": 1.932}, "iao_charge": -0.88, "O 1s shift, eV": {"HSE06": -0.39, "r²SCAN": -0.41, "PBEsol": -0.33}, "parts_of_PBEsol's_shift_eV": {"initial_state": -0.5, "final_state": 0.17}}, {"atom": "O167", "place": "2.1 Å into the amorphous Al₂O₃ from interface 2", "bonds_angstrom": {"Al233": 1.712, "Al111": 1.758}, "bond_angles_degrees": [150], "iao_charge": -0.93, "O 1s shift, eV": {"HSE06": -1.76, "r²SCAN": -1.75, "PBEsol": -1.67}, "parts_of_PBEsol's_shift_eV": {"initial_state": -1.15, "final_state": -0.52}}, {"atom": "O231", "place": "1.8 Å into the amorphous Al₂O₃ from interface 2", "bonds_angstrom": {"Al245": 1.877, "Al118": 1.933, "Al188": 1.989, "Al240": 2.147}, "iao_charge": -0.87, "O 1s shift, eV": {"HSE06": -0.45, "r²SCAN": -0.45, "PBEsol": -0.42}, "parts_of_PBEsol's_shift_eV": {"initial_state": 0.2, "final_state": -0.62}}, {"atom": "O127", "place": "1.6 Å into the amorphous Al₂O₃ from interface 2", "bonds_angstrom": {"Al115": 1.774, "Al146": 1.804, "Al144": 1.904}, "bond_angles_degrees": [111, 119, 121], "iao_charge": -0.89, "O 1s shift, eV": {"HSE06": -0.54, "r²SCAN": -0.55, "PBEsol": -0.54}, "parts_of_PBEsol's_shift_eV": {"initial_state": -0.26, "final_state": -0.28}}], "agreement_of_the_functionals_on_those_shifts": {"margin": 0.1, "all methods": {"on_each_atom's_sign": {"agree": 8, "disagree": 0}, "on_each_pair's_order": {"agree": 24, "disagree": 0, "too_close_to_tell": 4}}, "r²SCAN against HSE06": {"on_each_atom's_sign": {"agree": 8, "disagree": 0}, "on_each_pair's_order": {"agree": 24, "disagree": 0, "too_close_to_tell": 4}, "mean_difference": -0.00375, "mean_absolute_difference_as_percent_of_the_mean_size": 1.4, "mean_absolute_difference_in_changes_between_atoms_as_percent_of_their_mean_size": 1.7}, "PBEsol against HSE06": {"on_each_atom's_sign": {"agree": 8, "disagree": 0}, "on_each_pair's_order": {"agree": 24, "disagree": 0, "too_close_to_tell": 4}, "mean_difference": 0.0188, "mean_absolute_difference_as_percent_of_the_mean_size": 6.0, "mean_absolute_difference_in_changes_between_atoms_as_percent_of_their_mean_size": 6.2}}, "PBEsol's initial-state shifts of all the O atoms, with no hole": [{"layer": "amorphous Al₂O₃", "bonded_to": "two Al", "atoms": 6, "mean_eV": -1.07, "range_eV": [-1.22, -0.88]}, {"layer": "amorphous Al₂O₃", "bonded_to": "three Al", "atoms": 69, "mean_eV": -0.02, "range_eV": [-1.07, 0.76]}, {"layer": "amorphous Al₂O₃", "bonded_to": "four Al", "atoms": 6, "mean_eV": 0.37, "range_eV": [-0.5, 0.97]}], "median minutes for one hole on 32 CPUs, with each functional starting from the last one's orbitals": {"PBEsol": 4.8, "r²SCAN": 7.2, "HSE06": 37.4}, "run_times": ["single points of the ground state in VASP, in PBEsol, then r²SCAN, then HSE06 (247 atoms): 4,898 s on 32 vCPUs (AMD EPYC).", "single points with a core hole in VASP, in PBEsol, then r²SCAN, then HSE06, 8 runs (247 atoms): 2,687 to 3,101 s each on 32 vCPUs (AMD EPYC, Intel Xeon)."]}